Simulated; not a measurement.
{"formula": "VCrMn2", "space_group": "Fm-3m", "property": "Bader charges", "method": {"name": "r²SCAN, with Bader's analysis of the density", "program": "our DFT code", "known_error": "In our tests on over 100 crystals, our DFT code's and VASP's mean charges of an element differed by 0.01 e in the median, and by about 0.3 e at most, in perchlorates, where our DFT code's match a calculation with all the electrons."}, "notes": ["A Bader charge is not an oxidation state: in a salt it's usually smaller, and in an alloy it also counts how the atoms share the space.", "Our own script averages the atoms' charges, and gives any maximum of the density on a bond between two like atoms of a non-metal or metalloid to those atoms.", "Electrons between the atoms, as in an electride, count as an atom's unless the density has a maximum there.", "The remaining notes are on the crystal's structure and ground state.", "r²SCAN can give a metal moments that are too large, or that the real one lacks, and can choose the wrong order.", "r²SCAN's large moments on Mn made several metals' volumes over 5% too large in our tests."], "structure": {"cell": {"a": 6.05}, "sites": [["V", "4a", 0, 0, 0], ["Cr", "4b", 0.5, 0.5, 0.5], ["Mn", "8c", 0.25, 0.25, 0.25]], "relaxed_in": "r²SCAN", "starting_structure": "a calculated one from the Alexandria database"}, "values": {"mean_charges_e": {"V": 0.57, "Cr": 0.11, "Mn": -0.34}, "mean_basin_volumes_Å3": {"V": 12.1, "Cr": 13.6, "Mn": 14.8}}, "ground_state": {"method": "r²SCAN", "program": "our DFT code", "energy_above_hull_meV_per_atom": 0, "magnetic_order": "ferrimagnetic"}, "run_times": {"this_property": ["Our DFT code, r²SCAN single point with Bader charges (4 atoms, 16×16×16 k-mesh, spin-polarised): 68 s on 4 vCPUs (Intel Xeon)."]}}